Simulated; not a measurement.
{"formula": "Ba4SrIn5Sn", "space_group": "P-6m2", "property": "plasma frequency and Fermi velocity", "method": {"name": "r²SCAN", "program": "The DFT code and BoltzTraP2 26.3.1", "known_error": "In our tests on 28 metals, its plasma frequencies missed the measured ones by 13% in the median and were mostly too high, most of all in the magnets Fe and FeSn, at 1.7 and 2.6 times the measured."}, "notes": ["BoltzTraP2 interpolated the bands from 64 irreducible k-points. The sums over the Fermi surface are at 300 K, without spin–orbit coupling. The plasma frequency is Drude's, unscreened. All electrons are taken to have one mean free path λ, which isn't calculated. Correlations that make electrons heavier are left out."], "structure": {"cell": {"a": 6.294, "c": 11.375}, "sites": [["Ba", "2g", 0, 0, 0.3225], ["Ba", "2h", "1/3", "2/3", 0.1959], ["Sr", "1e", "2/3", "1/3", 0], ["In", "2i", "2/3", "1/3", 0.2982], ["In", "3k", 0.4917, 0.5083, 0.5], ["Sn", "1a", 0, 0, 0]], "relaxed_in": "r²SCAN", "starting_structure": "a calculated one from the Open Quantum Materials Database"}, "values": {"plasma_frequency_eV": 1.94, "rms_fermi_velocity_1e5_m_per_s": 4.15, "resistivity_times_mean_free_path_1e-16_ohm_m2": 57.3, "lowest_plasma_frequency_eV": 1.6, "highest_plasma_frequency_eV": 2.1, "resistivity_times_mean_free_path_along_best_axis_1e-16_ohm_m2": 50.0, "resistivity_times_mean_free_path_along_worst_axis_1e-16_ohm_m2": 81.4}, "ground_state": {"method": "r²SCAN", "program": "dft", "energy_above_hull_meV_per_atom": 50, "magnetic_order": "none"}, "notes_on_the_results": {"notes": ["The plasma frequency is 2.10 eV in the ab plane and 1.60 along c, with a root mean square of 1.94. On their own k-mesh, these sums have 0.30 states per eV and atom at the Fermi level.", "The resistivity times λ is 50.0 × 10⁻¹⁶ Ω m² in the ab plane and 81.4 along c, with a harmonic mean of 57.3."]}, "run_times": {"this_property": ["r²SCAN single point with band energies (11 atoms, 196 k-points, bands at 30 k-points): 33 s on 4 vCPUs (AMD EPYC).", "r²SCAN single point with band energies, 2 runs (11 atoms, 196 k-points): 18 s (bands at 64 k-points) and 40 s (bands at 320 k-points) on 16 vCPUs (AMD EPYC).", "BoltzTraP2, band interpolation and Boltzmann transport, 2 runs (11 atoms, 5 bands): 2 s (30 irreducible k-points) and 2 s (64 irreducible k-points) on 4 vCPUs (AMD EPYC).", "Together these used 18 vCPU-minutes."]}}